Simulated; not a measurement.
{"fragment": "SiClI3", "formula": "SiClI3", "face": "NiSi(010)", "about": "Part of a network of reactions for the thermal atomic layer deposition of NiSi on itself. The slab was cut from the crystal at rev-vdW-DF2's lattice (a = 5.156, b = 3.364, c = 5.600 Å), and is 6.7 Å thick, with its lowest 40% of atoms held and Ni and Si outermost. In rev-vdW-DF2 its surface energy is 16% above that of the lowest face that was tried, (111), at chemical potentials midway between those of the film's equilibria with its two neighbouring solids. In rev-vdW-DF2's tests of this slab with Cl, CO and an adatom, a finer k-mesh than the energies' moved an energy of adsorption by up to 0.01 eV (0.9%), a wider cell (where the site was the same) by 0.05 eV (3.9%), and more held layers by 0.03 eV (2.3%), where the percentages are of those energies' mean size. Large adsorbates in the wide cell also shift the top atoms sideways, by up to 0.5 Å, which those tests don't cover. ", "method": "Plane-wave PAW DFT. rev-vdW-DF2 made the structures and vibrations, from starts that learned potentials proposed, and r²SCAN+rVV10, optB88-vdW and RPBE are single points on those structures. optB88-vdW is close kin to rev-vdW-DF2, so their agreement shows little, and RPBE has no dispersion, so it binds large fragments too weakly. A star marks what is adsorbed. Each fragment is alone in its cell on a clean face, where a film that grows is crowded and rough. Energies are electronic, with no zero-point energy unless they say so. The slab is Ni40Si40, with its lowest 32 atoms held, in a cell of 1.16 nm² by 25 Å, with a dipole correction. Its k-mesh is 2×2 shifted for structures and 3×3 shifted for energies, which are extrapolated from a Gaussian smearing of 0.2 eV. Each energy had a search for lower electronic states. rev-vdW-DF2's also tested for a magnet, and the other methods have spin only where it found one. Free molecules and solids were relaxed in rev-vdW-DF2 too, in cells and meshes of their own, and each method has one cutoff for them and the slab. Atoms count as bonded within 1.22 times the sum of their covalent radii plus 0.1 Å, and hollows of different stacking aren't told apart. Wavenumbers are with the slab held still, so by the reduced mass the stretch of a bond to one of its atoms is too low, by up to about half where that atom is much the lighter.", "search": "The learned potential PET-MAD relaxed 112 starts, which were made by bringing the free molecule down onto the face, so a form that lies behind a barrier isn't among them. It then tried 96 changes to the lowest. Another learned potential relaxed 144 more starts. DFT relaxed 3 of the proposed structures.", "known_errors": ["Against 9 binding energies of H, O and small molecules on Ru, Rh and Ir, derived from measurements, the mean absolute error was 0.33 eV (29% of the mean size) in rev-vdW-DF2, 0.49 (43%) in r²SCAN+rVV10, 0.33 (29%) in optB88-vdW and 0.29 (25%) in RPBE. In rev-vdW-DF2, all of them were too strong. RPBE's error is mostly that of NH₃ and two alkanes, which it binds too weakly or not at all. In rev-vdW-DF2, 7 differences between them of over 0.2 eV (0.61 on average) were 25% off, and 100% had the right sign. So rev-vdW-DF2 missed our pass mark (0.2 eV and 25%, with differences under 50% off and 85% right in sign). Trends between faces are barely tested. No measured case had a halogen, a precursor or a large ligand, or was on Mo or a compound.", "A random 75 early fragments were searched again, about three times as hard and from another seed. In rev-vdW-DF2 that found a state over 0.1 eV lower (3% of a mean formation energy) in 6 of them, by at most 0.8 eV. The larger ones among them had had about 50 to 65 starts on PET-MAD, where later ones have 112."], "first_starts_that_became_something_else_on_PET-MAD": {"SiClI2* + I*": 21}, "outcome": "No minimum was found in which it stays whole. In rev-vdW-DF2 the lowest of its starts relaxed to SiClI2* + I*.", "run_times": ["a search for a fragment's poses with the learned potential PET-MAD (85 atoms): 643 s on 16 vCPUs (Intel Xeon).", "relaxations with a learned potential, and not DFT (85 atoms): 15 s on one shared H100.", "rev-vdW-DF2 relaxation of a slab, 4 runs (80 to 85 atoms): 40 to 596 s each on 16 vCPUs (AMD EPYC, Intel Xeon).", "rev-vdW-DF2 single point on a slab, with a search for lower electronic states, 2 runs (80 atoms): 38 to 545 s each on 16 vCPUs (Intel Xeon).", "r²SCAN+rVV10 single point on a slab, with a search for lower electronic states (80 atoms): 477 s on 16 vCPUs (Intel Xeon).", "optB88-vdW single point on a slab, with a search for lower electronic states (80 atoms): 35 s on 16 vCPUs (AMD EPYC).", "RPBE single point on a slab, with a search for lower electronic states (80 atoms): 28 s on 16 vCPUs (AMD EPYC)."]}